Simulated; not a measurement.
{"formula": "Fe3Sn", "space_group": "P6_3/mmc", "property": "surface energy and work function", "of": {"face": "(1 0 -1 1)", "termination": "2 Fe, with Sn at 1.02 Å beneath it as cut"}, "method": {"name": "r²SCAN on a slab", "program": "dft", "known_error": "In our r²SCAN tests on four faces of Fe and Ni, work functions were 0.25 to 1.0 eV too low, and Fe's mean surface energy matched measurement; other magnets' are untested."}, "notes": ["The slab was started in the crystal's magnetic order, and no other was tried at the face.", "The surface stress is rough: in our test on one face of a metal, it went from 0.8 to 1.9 N/m with the mesh and the thickness.", "The moments are sizes, for each element's outermost atoms, however deep those lie. Each is within a sphere whose radius is about 0.4 of its atom's shortest bond, so a change in that bond at the face changes the value by that alone.", "The cut breaks 28.3 Fe–Fe (2.60 to 3.01 Å) and 28.3 Fe–Sn (2.75 to 2.78 Å) bonds per nm², for the two new faces together.", "The slab is bare and stoichiometric. A learned potential (PET-OMat) chose its cut and starting positions, from which r²SCAN relaxed it. A reconstruction may have been missed, and no other thickness was tried.", "The values leave out spin–orbit coupling.", "The remaining notes are on the crystal's structure and ground state.", "r²SCAN puts the magnetic metals Cr, Fe and Co too low in energy beside many of their compounds, so one that has been made can seem unstable, most of all where that element is among its competing phases. r²SCAN puts grey tin, the reference for Sn, about 0.1 eV per atom too far below white tin, the metal (against the real difference in Mehl et al., arXiv:2010.07168). So a metal's formation energy can be about 0.1 eV too high for each Sn atom, as our fit to measured intermetallics also finds, with a wide scatter. That changes its energy above the hull only where elemental Sn is a competing phase.", "r²SCAN can give a metal moments that are too large, or that the real one lacks, and can choose the wrong order."], "values": {"surface_energy_J_per_m2": 1.63, "work_function_eV": 4.04, "tensile_surface_stress_averaged_over_directions_N_per_m": 0.2, "outer_atoms_move_out_from_slab_middle_A": {"Fe": -0.27}, "moment_within_spheres_of_topmost_atoms_μB": {"Fe": 2.92}, "their_moment_within_spheres_in_the_crystal_μB": {"Fe": 2.78}}, "structure": {"cell": {"a": 5.493, "c": 4.342}, "sites": [["Fe", "6h", 0.8495, 0.699, 0.25], ["Sn", "2c", "1/3", "2/3", 0.25]], "relaxed_in": "r²SCAN", "starting_structure": "a measured one from the Crystallography Open Database", "slab": {"atoms": 32, "thickness_A": 12.8, "surface_cell": {"a": 5.49, "b": 7.0, "gamma": 66.9}}}, "ground_state": {"method": "r²SCAN", "program": "dft", "energy_above_hull_meV_per_atom": 64, "magnetic_order": "ferromagnetic"}, "run_times": {"this_property": ["The learned potential PET-OMat, first guess at the structure, which DFT may not use (8 atoms): 10 s on 4 vCPUs (AMD EPYC).", "The learned potential PET-OMat, screening and relaxations of candidate slabs, 3 runs (at most 96 atoms): from 27 s (1 face) to 2.3 min (12 faces) on 16 vCPUs (AMD EPYC), summing to 3.5 min.", "r²SCAN relaxation in a fixed cell, 3 runs (spin-polarised, cell with vacuum): from 2.0 min (24 atoms, 49 k-points, 6 steps) to 8.9 min (32 atoms, 49 k-points, 6 steps) on 16 vCPUs (AMD EPYC), summing to 15 min.", "r²SCAN single point, 6 runs (spin-polarised): from 17 s (8 atoms, 1,500 k-points) to 3.9 min (8 atoms, 2,100 k-points) on 16 vCPUs, summing to 12 min.", "Together these used 8.2 vCPU-hours.", "These runs were for 3 cuts of its faces together."]}}